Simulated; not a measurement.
{"formula": "Ba5(AsO4)2(SO4)S", "space_group": "Pm", "property": "orbital make-up of the electronic states", "method": {"name": "r²SCAN, with Löwdin's projections of the states", "program": "our DFT code", "known_error": "In our tests on 61 crystals, our DFT code and VASP agreed within 0.05 eV on a centre and 1 point on a share nine times in ten, but another choice of orbitals often changes a share by 10 to 60% of itself, and typically moves a centre by 0.1 eV, or by 0.3 for an early metal's d and 0.7 for a metal's p."}, "notes": ["Our DFT code projects the states on free atoms' orbitals, made orthogonal by Löwdin's method, and our own script averages over energy, so counts and shares are approximate.", "A shell's centre is the mean energy of the middle 80% of its filled states, over all its element's atoms, and its marks are the means around their 10% and 90% points. Its count includes its share of the bonds, so a formally empty shell has one too.", "What a shell has below the lowest energy that is counted, as in the 2s bands of N, O and F, is left out, so its count can be short.", "Energies are from the valence-band top, and states are counted down to −12 eV, or −17 for Ba 5p and As 4s. A shell may have gaps between its marks, so its centre is a mean and needn't be a level. Weight in a distant band can pull a mark far out, and the centre too.", "The shares of the highest filled and the lowest empty state are means over any states that are degenerate with them. Those within 0.3 eV can differ, since a flatter band nearby can outweigh that state.", "The empty d shell of Ba is projected on for the shares, and not for the counts.", "The d shell of Ba is wide enough to take in part of the neighbours' states, so its weight in the filled states can be too high.", "These states are calculated without spin–orbit coupling, which would split Ba 5p.", "The remaining notes are on the crystal's structure and ground state.", "The gap in r²SCAN is typically 20 to 30% too narrow, by our tests."], "caution": "Some of these results are doubtful; see the notes after them.", "values": {"filled_shells": {"Ba 5p": {"electrons_per_atom": 5.9, "centre_eV": -12.1, "lower_mark_eV": -12.6, "upper_mark_eV": -10.8}, "As 4s": {"electrons_per_atom": 0.5, "centre_eV": -9.26, "lower_mark_eV": -10.7, "upper_mark_eV": -9.1}, "As 4p": {"electrons_per_atom": 1.2, "centre_eV": -5.9, "lower_mark_eV": -6.2, "upper_mark_eV": -5.1}, "S 3p": {"electrons_per_atom": 3.3, "centre_eV": -1.56, "lower_mark_eV": -8.4, "upper_mark_eV": -0.4}, "O 2p": {"electrons_per_atom": 5.0, "centre_eV": -4.04, "lower_mark_eV": -7.4, "upper_mark_eV": -2.5}}, "shares_within_0.3_eV_of_the_valence_band_top_percent": {"S 3p": 83, "Ba 5d": 11, "O 2p": 2, "the rest": 3}, "shares_within_0.3_eV_of_the_conduction_band_bottom_percent": {"O 2p": 15, "As 4s": 11, "Ba 5d": 6, "As 4p": 1, "S 3p": 1, "the rest": 66}, "shares_of_the_highest_filled_state_percent": {"S 3p": 85, "Ba 5d": 10, "O 2p": 2, "the rest": 2}, "shares_of_the_lowest_empty_state_percent": {"O 2p": 13, "As 4s": 9, "Ba 5d": 4, "As 4p": 1, "the rest": 73}}, "structure": {"cell": {"a": 10.541, "b": 7.735, "c": 10.565, "beta": 119.77}, "sites": [["Ba", "1a", 0, 0, 0], ["Ba", "1a", 0.2151, 0, 0.4712], ["Ba", "1a", 0.463, 0, 0.2425], ["Ba", "1b", 0.2358, 0.5, 0.0109], ["Ba", "1b", 0.462, 0.5, 0.4745], ["Ba", "1b", 0.9797, 0.5, 0.2204], ["Ba", "2c", 0.5622, 0.252, 0.9148], ["Ba", "2c", 0.892, 0.2477, 0.5729], ["As", "1a", 0.2636, 0, 0.8573], ["As", "1a", 0.8141, 0, 0.201], ["As", "1b", 0.6473, 0.5, 0.2804], ["As", "1b", 0.8492, 0.5, 0.8233], ["S", "1a", 0.6066, 0, 0.6574], ["S", "1b", 0.1924, 0.5, 0.6194], ["S", "2c", 0.2289, 0.25, 0.2476], ["O", "1a", 0.0802, 0, 0.7445], ["O", "1a", 0.3555, 0, 0.7626], ["O", "1a", 0.6288, 0, 0.1183], ["O", "1a", 0.6953, 0, 0.8196], ["O", "1a", 0.7046, 0, 0.5936], ["O", "1a", 0.8978, 0, 0.386], ["O", "1b", 0.118, 0.5, 0.7082], ["O", "1b", 0.3539, 0.5, 0.7161], ["O", "1b", 0.5705, 0.5, 0.0964], ["O", "1b", 0.7383, 0.5, 0.8968], ["O", "1b", 0.7522, 0.5, 0.6382], ["O", "1b", 0.8333, 0.5, 0.3671], ["O", "2c", 0.1464, 0.3433, 0.5269], ["O", "2c", 0.3193, 0.1779, 0.9646], ["O", "2c", 0.5135, 0.1567, 0.6105], ["O", "2c", 0.5981, 0.3218, 0.3386], ["O", "2c", 0.8579, 0.1772, 0.137], ["O", "2c", 0.9577, 0.3229, 0.8715]], "relaxed_in": "r²SCAN", "starting_structure": "a calculated one from the Materials Project"}, "ground_state": {"method": "r²SCAN", "program": "our DFT code", "energy_above_hull_meV_per_atom": 16, "magnetic_order": "none"}, "notes_on_the_results": {"notes": ["The highest energy at which Ba 5p holds most of the states is −11.66 eV, and the next band begins 0.60 eV above that.", "The rest of the states lies in shells that aren't named, such as most elements' outer s, or in no orbital, as between the atoms. At the conduction-band bottom it is so large that the named shells are a poor description. Most metals' empty p shells aren't projected on, so their neighbours' counts and shares take in part of that weight."]}, "run_times": {"this_property": ["Our DFT code, r²SCAN single point with density of states, 2 runs (42 atoms, 36 k-points, 252-point k-mesh for the density of states): 4.7 to 5.5 min each on 16 vCPUs (AMD EPYC).", "Of these, the runs added for the analysis of the shells (methods run: r²SCAN) used 75 vCPU-minutes.", "Of these, the runs added for the analysis of the band edges (methods run: r²SCAN) used 88 vCPU-minutes.", "A calculation may also rest on runs that weren't added for it."]}}